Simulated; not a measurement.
{"formula": "HoB6O9(OH)3", "space_group": "R3c", "property": "relaxed structure and formation energy", "method": {"name": "r²SCAN", "program": "our DFT code", "known_error": "On compounds of trivalent lanthanides with 4f in the core in our tests, it missed measured volumes by 1.5% and five formation enthalpies by 0.1 eV per atom on average. Its competing phases and elements may have used any of our builds. Put on one zero, their energies agreed within 0.13 meV per atom in nine of ten, but about one magnetic run in fifty ended in another state."}, "notes": ["A learned potential took the relaxation's first steps, and DFT finished it. No distortion of lower symmetry was looked for, except any that an order of spins or orbitals brings, so the crystal may be unstable against one.", "The hull is built from a list of measured and predicted phases of these elements, in the same method. Most of those were relaxed by a learned potential and then loosely by DFT, which in a few left the potential's cell as it was.", "A label such as B1 counts that element's sites, in the structure's order.", "Our list of phases has no other structure of this formula, so none was compared.", "Ho is calculated as trivalent, with its 4f electrons held in the core, so their moment and levels are left out. Its PAW file is pslibrary's, regenerated with an added f projector that was set by agreement with VASP.", "Holding 4f in the core leaves false steps in formation energy from one lanthanide to the next. In our tests against measurement, and relative to La₂O₃, the sesquioxides in plain r²SCAN are bound too weakly by 0.4 eV for each Pr, 0.25 for Nd and 0.1 for Sm, and too strongly by up to 0.1 for Tb to Er and 0.2 for Tm. Gd's and Lu's, with 4f in the valence, are 0.15 and 0.2 too weak on that scale. The steps are smaller in alloys. The energy above the hull mostly cancels these steps. A frozen 4f shell overstates the lanthanides' contraction. In our r²SCAN tests against measured cells, insulators' volumes were typically 2% too large with Pr or Nd and 1 to 2% too small with Dy to Tm, against 0.5% too large with Y, La or Lu.", "The gap in r²SCAN is usually too narrow, but the 4f levels that are left out, above all Pr's and Tb's, can really lie inside a wide gap, and make the real one narrower still."], "structure": {"cell": {"a": 8.386, "c": 20.508}, "sites": [["Ho", "6a", 0, 0, 0.0006], ["H", "18b", 0.0941, 0.5392, 0.0532], ["B", "18b", 0.0048, 0.2958, 0.583], ["B", "18b", 0.0996, 0.4216, 0.8006], ["O", "18b", 0.059, 0.2314, 0.926], ["O", "18b", 0.0877, 0.2232, 0.0823], ["O", "18b", 0.0895, 0.3456, 0.1845], ["O", "18b", 0.1348, 0.3341, 0.3006]], "relaxed_in": "r²SCAN", "before_relaxation": {"source": "a guess, made by putting other elements into another crystal's structure, and relaxing or resizing it with learned potentials", "space_group": "R3c", "cell": {"a": 8.493, "c": 20.518}, "sites": [["Ho", "6a", 0, 0, 0], ["H", "18b", 0.0911, 0.5406, 0.0524], ["B", "18b", 0.0054, 0.2948, 0.5832], ["B", "18b", 0.1004, 0.4226, 0.8007], ["O", "18b", 0.057, 0.2318, 0.9259], ["O", "18b", 0.0875, 0.2213, 0.0823], ["O", "18b", 0.0895, 0.3464, 0.1843], ["O", "18b", 0.1362, 0.3358, 0.3009]]}}, "values": {"formation_energy_eV_per_atom": -2.487, "energy_above_hull_meV_per_atom": 0, "band_gap_eV": 6.77, "gap_is_direct": false, "least_direct_gap_eV": 6.78, "density_g_per_cm3": 3.39, "volume_Å3_per_atom": 9.46, "magnetic_order_without_4f_moments": "none", "dimensions_of_bonding": 3, "is_polar": true, "nearest_neighbours_Å": {"H–O": 0.98, "B–O": 1.36, "Ho–O": 2.32}, "neighbours": {"Ho": "9 O (3 at 2.32, 3 at 2.34 and 3 at 2.46 Å)", "H": "1 O at 0.98 Å, facing 1 O at 1.90 Å (O–H···O 148°)", "B1": "4 O (1 at 1.45, 2 at 1.47 and 1 at 1.50 Å)", "B2": "3 O (1 at 1.36, 1 at 1.37 and 1 at 1.38 Å)", "O1": "1 H at 0.98 Å, 1 B at 1.45 Å and 1 Ho at 2.32 Å", "O2 and O3": "2 B at 1.37 to 1.50 Å (125 to 132° apart) and 1 Ho at 2.34 to 2.46 Å", "O4": "2 B at 1.36 and 1.47 Å (120° apart)"}, "lowest_mixture_of_other_formulas": [{"formula": "HBO2", "space_group": "P2_1/c", "share_of_atoms": 0.545, "formation_energy_eV_per_atom": -2.009, "structure_is_from": "the Materials Project"}, {"formula": "HoB3O6", "space_group": "Pnma", "share_of_atoms": 0.455, "formation_energy_eV_per_atom": -3.01, "structure_is_from": "the Materials Project"}], "energy_above_that_mixture_meV_per_atom": -23}, "notes_on_the_results": {"notes": ["Through its 9 O, Ho shares edges with 3 B, and corners with 9 B. Through its 4 O, B1 shares an edge with 1 Ho, and corners with 1 Ho and 3 B (B–O–B 120 to 132°). Through its 3 O, B2 shares corners with 2 Ho and 3 B (B–O–B 120 to 132°).", "The formation energy is relative to hcp Ho (taken without spin, though weak 5d moments would lower that metal by about 20 meV per atom in r²SCAN with 4f frozen), H₂ molecules, α-rhombohedral B and O₂ molecules.", "The relaxed crystal is itself among the listed phases, one built by analogy with a form of YH₃B₆O₁₂.", "No moments survive from a start with parallel spins.", "The band gap is indirect, from a point near k = (0.15, 0.15, 0) to Γ. At their nearest, the two edges' k-points lie 0.22 Å⁻¹ apart. The least direct gap lies at Γ. Here k is in the reciprocal axes of the conventional cell."]}, "run_times": {"relaxation_and_ground_state": ["The learned potential PET-OMat, first guess at the structure, which DFT may not use (44 atoms): 15 s on 4 vCPUs (AMD EPYC).", "Our DFT code, r²SCAN single point, 2 runs (44 atoms): 17 s (3×3×3 k-mesh, spin-polarised) and 17 s (98 k-points) on 16 vCPUs (Intel Xeon).", "Our DFT code, r²SCAN relaxation (44 atoms, 3×3×3 k-mesh, 6 steps): 12 s on 16 vCPUs (Intel Xeon).", "Our DFT code, r²SCAN single point with band energies, 2 runs (44 atoms, 3×3×3 k-mesh): 12 s (bands at 11 k-points) and 15 s (bands at 36 k-points) on 16 vCPUs (Intel Xeon).", "Together these used 20 vCPU-minutes."]}}